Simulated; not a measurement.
{"formula": "LiMnBr4", "space_group": "P-1", "property": "relaxed structure and formation energy", "method": {"name": "r²SCAN+U+rVV10 (U = 1.7 eV on Mn)", "program": "dft", "known_error": "On oxides and halides with a U in our tests, it missed measured formation enthalpies by 0.03 eV per atom and volumes by 2% on average. Its competing phases and elements may have used any of our builds. Put on one zero, their energies agreed within 0.13 meV per atom in nine of ten, but about one magnetic run in fifty ended in another state."}, "notes": ["A learned potential took the relaxation's first steps, and DFT finished it. No distortion of lower symmetry was looked for, except any that an order of spins or orbitals brings, so the crystal may be unstable against one.", "The hull is built from a list of measured and predicted phases of these elements, in the same method. Most of those were relaxed by a learned potential and then loosely by DFT, which in a few left the potential's cell as it was.", "The energies of the metals with a U, and of O₂, F₂ and Cl₂, each have a shift that is fitted to measured formation enthalpies.", "A label such as Br1 counts that element's sites, in the structure's order.", "The formation energy is relative to bcc Li, Mn's fitted energy and solid Br₂.", "Its gap is called direct or indirect in the zone of the magnetic cell, which is twice as large as the crystal's primitive cell and folds its bands.", "In our tests on five chlorides and bromides, the gap in r²SCAN with a U was up to 1.5 eV too narrow.", "r²SCAN+U+rVV10 can choose the wrong magnetic order, or give one to a crystal that really has none."], "caution": "Some of these results are doubtful; see the notes after them.", "values": {"formation_energy_eV_per_atom": -1.171, "energy_above_hull_meV_per_atom": 38, "band_gap_eV": 0.73, "gap_is_direct": false, "least_direct_gap_eV": 0.85, "density_g_per_cm3": 4.15, "volume_Å3_per_atom": 25.41, "magnetic_order": "antiferromagnetic", "kind_of_order_is_decided_in_this_method": true, "net_moment_μB_per_formula_unit": 0.0, "dimensions_of_bonding": 2, "is_polar": false, "nearest_neighbours_Å": {"Mn–Br": 2.47, "Li–Br": 2.63}, "neighbours": {"Li": "6 Br (2 at 2.63, 2 at 2.65 and 2 at 2.77 Å) [LiBr₆ octahedron, angles 84 to 96°]", "Mn": "6 Br (2 at 2.47, 2 at 2.49 and 2 at 2.85 Å) [MnBr₆ octahedron, uneven bonds]", "Br1": "2 Mn at 2.49 and 2.85 Å and 1 Li at 2.63 Å", "Br2": "1 Mn at 2.47 Å and 2 Li at 2.65 and 2.77 Å"}, "shortest_distances_of_other_pairs_Å": {"Li–Mn": 3.71, "Li–Li": 3.84, "Mn–Mn": 3.84}, "lowest_mixture_of_other_formulas": [{"formula": "Li2MnBr4", "space_group": "Cmmm", "share_of_atoms": 0.583, "formation_energy_eV_per_atom": -1.532, "structure_is_from": "the Materials Project"}, {"formula": "MnBr2", "space_group": "P-3m1", "share_of_atoms": 0.25, "formation_energy_eV_per_atom": -1.259, "structure_is_from": "the Materials Project"}, {"formula": "Br2", "share_of_atoms": 0.167}], "energy_above_that_mixture_meV_per_atom": 38}, "structure": {"cell": {"a": 3.835, "b": 6.486, "c": 6.409, "alpha": 101.43, "beta": 101.85, "gamma": 92.01}, "sites": [["Li", "1a", 0, 0, 0], ["Mn", "1e", 0.5, 0.5, 0], ["Br", "2i", 0.1416, 0.383, 0.2438], ["Br", "2i", 0.4052, 0.1441, 0.7637]], "relaxed_in": "r²SCAN+U+rVV10 (U = 1.7 eV on Mn)", "before_relaxation": {"source": "a guess, made by putting other elements into another crystal's structure, and relaxing or resizing it with learned potentials", "space_group": "P-1", "cell": {"a": 3.838, "b": 6.471, "c": 7.076, "alpha": 103.16, "beta": 99.06, "gamma": 92.51}, "sites": [["Li", "1a", 0, 0, 0], ["Mn", "1e", 0.5, 0.5, 0], ["Br", "2i", 0.1308, 0.3936, 0.2231], ["Br", "2i", 0.4233, 0.1401, 0.7904]]}}, "notes_on_the_results": {"notes": ["Through its 6 Br, Li shares edges with 2 Li and 4 Mn. Through its 6 Br, Mn shares edges with 4 Li and 2 Mn.", "The strongest bonds, judged by their lengths, form layers, and the shortest contact between those is Br–Br at 3.72 Å.", "Another structure of this formula, one from Alexandria in space group P2/m, lies 10 meV per atom above the crystal.", "Occupations of the d shells' natural orbitals, out of 1 for each spin, with U = 1.7 eV on Mn: Mn, majority 1.00 × 3, 0.99, 0.73 and minority 0.24, 0.12, 0.06, 0.05, 0.04.", "The electrons with a U may settle in several states, and this is the lowest that a search found in this cell."]}, "run_times": {"relaxation_and_ground_state": ["The learned potential PET-OMat, first guess at the structure, which DFT may not use (6 atoms): 10 s on 4 vCPUs (AMD EPYC).", "r²SCAN+U+rVV10 single point, 2 runs (6 atoms, 54 k-points, spin-polarised): 15 to 17 s each on 4 vCPUs (Intel Xeon).", "r²SCAN+U+rVV10 single point, 21 runs (spin-polarised): from 4 s (12 atoms, 64 k-points, light settings) to 23 s (12 atoms, 96 k-points, light settings) on 16 vCPUs, summing to 4.3 min.", "r²SCAN+U+rVV10 search for the lowest filling of the orbitals, 2 runs (spin-polarised, light settings): 16 s (6 atoms, 16 k-points) and 24 s (12 atoms, 8 k-points) on 4 vCPUs (Intel Xeon).", "r²SCAN+U+rVV10 relaxation, 8 runs (spin-polarised): from 6 s (6 atoms, 54 k-points, 9 steps) to 80 s (24 atoms, 32 k-points, 6 steps) on 16 vCPUs, summing to 4.2 min.", "r²SCAN+U+rVV10 single point with band energies, 3 runs (12 atoms, 160 k-points, spin-polarised): from 13 s (bands at 245 k-points) to 37 s (bands at 97 k-points) on 16 vCPUs, summing to 71 s.", "Together these used 2.7 vCPU-hours."]}}